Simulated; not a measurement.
{"reaction": "HfF4(PH3) → HfF4 + PH3", "what": "Loss of PH3 from tetrafluoro(phosphine)hafnium as a neutral molecule, in the gas", "ligands": {"PH3": "phosphine"}, "about": "Each species is calculated as one uncharged molecule in vacuum, in its lowest form found, whatever its form in a real solid, liquid or vapour. Molecules are chosen to fill series, and some have never been made.", "series": ["Loss of PH3 from MF4(PH3) as a neutral molecule, in the gas", "Loss of L from HfF4L as a neutral molecule, in the gas", "Loss of PH3 from Hf(PH3)Z4 as a neutral molecule, in the gas"], "method": {"program": "The DFT code, in Gaussian basis sets, with all electrons and scalar relativity (X2C).", "structures": "Shapes, conformers and spins were searched with the learned potential OrbMol-v2. The lowest few of each spin were then relaxed in PBE0-D3(BJ), which also gave the harmonic vibrations. That used x2c-TZVPPall on C and H, and the energies' basis on other atoms.", "energies": "Single points on those structures, each with a search for lower electronic states, in x2c-TZVPPall (quadruple zeta from K on) with added diffuse functions, and with no counterpoise correction. Open shells are unrestricted, and so is a singlet where that lowers it. Each species has the spin that is lowest in ωB97M-V, which is the main method. ωB97M(2) is a double hybrid.", "CCSD(T)": "On restricted Hartree–Fock orbitals, in x2c-TZVPPall, plus MP2's change on going to x2c-QZVPPall with added diffuse functions. Hf to Hg instead have cc-pwCVTZ-PP and cc-pwCVQZ-PP, with core potentials. The valence is correlated, with any shells just under it, and the rest is frozen. It isn't extrapolated to a complete basis.", "thermal_terms": "An ideal gas at 1 bar, of rigid rotors with PBE0-D3(BJ)'s unscaled harmonic vibrations. The entropy of modes under about 100 cm⁻¹ is damped by Grimme's formula. Only one conformer counts, so entropies and free energies of floppy molecules are rough. All the methods share these terms, and the spin–orbit shift.", "charges_and_bond_orders": "Intrinsic charges and spin populations come from the DFT code's own form of intrinsic atomic orbitals, and bond orders are Wiberg–Mayer indices in similar orbitals.", "spin_orbit_coupling": "Its shift is that of self-consistent two-component PBE0, in a triple-zeta basis with spin–orbit core potentials on heavy atoms. A light degenerate radical has its first-order lowering instead, and a free F, Cl or Br atom has its hydride's shift plus that lowering (an atom's from the DFT code's built-in PBE atom)."}, "check_against_measurements": "This reaction counts as unchecked, as the check had too few cases like it. On 25 measured binding enthalpies of neutral ligands (mostly CO on transition metals, and amines and ethers on group 13), ωB97M-V is off by a mean of 13 kJ/mol (12%), and misses the marks that were set beforehand.", "check_of_the_search": "Of 139 random reactions that were searched again, with 2.5 times the effort and other random starts, 0 of 263 species and 2 of 32 saddles came out over 4 kJ/mol lower. The largest fall in a barrier was 41 kJ/mol (13%). The reaction enthalpies moved by a mean of 0.1 kJ/mol (0.04%). That leaves out 1 whose repeat hadn't ended.", "products_less_reactants": {"enthalpy_at_298_K_kJ_per_mol": {"ωB97M-V": 39.3, "PBE0-D3(BJ)": 40.7, "r²SCAN-D4": 40.4, "ωB97M(2)": 42.3, "CCSD(T)": 39.2}, "agreement": "The 5 values agree on its sign. They span 3 kJ/mol, or 8% of ωB97M-V's.", "its_parts_kJ_per_mol": {"ωB97M-V electronic energy": 45.8, "spin–orbit shift": -0.1, "PBE0-D3(BJ) zero-point energy": -6.4, "heating to 298 K": -0.1}, "PBE0-D3(BJ)_entropy_at_298_K_J_per_mol_K": 123, "ωB97M-V_Gibbs_energy_at_1_bar_kJ_per_mol": {"298 K": 2, "500 K": -24, "700 K": -50}, "D3(BJ)_dispersion's_part_of_PBE0's_value_kJ_per_mol": 7.4}, "the_broken_bond_in_PBE0-D3(BJ)": {"ligand": "PH3", "distances_Å": {"Hf–P": 2.951}, "bond_order": 0.31, "relaxed_force_constant_N_per_m": 38, "ligand's_intrinsic_charge_e": 0.17, "ligand's_Bader_charge_e": 0.1, "electronic_energy_to_part_the_unrelaxed_fragments_kJ_per_mol": 66, "their_relaxation_afterwards_kJ_per_mol": {"the rest": -16, "the ligand": -4}}, "ceilings_on_the_rate": {"method": "A rough ceiling, as no path was searched: the equilibrium constant, times the rate at which the two products would rejoin if every collision of hard spheres 5 Å across did so, and at most kT/h. A barrier to rejoining, a change of spin or the need to line up makes the real rate lower, perhaps by powers of ten. It's the forward rate alone, in the high-pressure limit, so a small molecule at a reactor's pressure can be far slower, and a surface far faster. The rates aren't checked against measurements, and an error of 10 kJ/mol changes one 8-fold at 300 °C. The methods share their entropies, whose error can be tenfold too, and isn't in the spread.", "200 °C": {"log10_of_the_rate_per_s": {"ωB97M-V": 12.1, "PBE0-D3(BJ)": 12.0, "r²SCAN-D4": 12.0, "ωB97M(2)": 11.8, "CCSD(T)": 12.1}, "spread_across_methods_in_powers_of_ten": 0.3, "in_ωB97M-V": {"set_by": "the products' parting", "ΔH_kJ_per_mol": 37, "log10_of_the_prefactor_of_exp(−ΔH/RT)_per_s": 16.2}}, "300 °C": {"log10_of_the_rate_per_s": {"ωB97M-V": 12.9, "PBE0-D3(BJ)": 12.8, "r²SCAN-D4": 12.8, "ωB97M(2)": 12.6, "CCSD(T)": 12.9}, "spread_across_methods_in_powers_of_ten": 0.3, "in_ωB97M-V": {"set_by": "the products' parting", "ΔH_kJ_per_mol": 35, "log10_of_the_prefactor_of_exp(−ΔH/RT)_per_s": 16.1}}, "400 °C": "In every method it's at the cap that kT/h sets, 10^13.1 per s, so the energies don't limit it."}, "species": [{"species": "HfF4(PH3)", "name": "tetrafluoro(phosphine)hafnium", "formula": "H3F4HfP", "spin": "singlet", "starts_relaxed": {"by the learned potential": 32, "by DFT, until clearly higher": 3}, "in_PBE0-D3(BJ)": {"bonds_to_the_centre": [{"ligand": "F", "count": 3, "distances_Å": {"Hf–F": 1.905}, "bond_order": 0.8, "relaxed_force_constant_N_per_m": 386, "ligand's_intrinsic_charge_e": -0.52}, {"ligand": "F", "count": 1, "distances_Å": {"Hf–F": 1.895}, "bond_order": 0.83, "relaxed_force_constant_N_per_m": 414, "ligand's_intrinsic_charge_e": -0.49}, {"ligand": "PH3", "count": 1, "distances_Å": {"Hf–P": 2.951}, "bond_order": 0.31, "relaxed_force_constant_N_per_m": 38, "ligand's_intrinsic_charge_e": 0.17}], "angles_degrees": {"F–Hf–F": [102, 116], "F–Hf–P": [78, 180]}, "centre's_charge_e": {"intrinsic": 1.87, "Bader": 2.79}, "dipole_moment_D": 4.41, "highest_filled_level_eV": -9.24, "orbital_gap_eV": 8.52, "zero_point_energy_kJ_per_mol": 90.2, "entropy_at_298_K_J_per_mol_K": 414, "strongest_harmonic_infrared_bands_[cm⁻¹,km/mol]": [[187, 95], [632, 432], [659, 59], [990, 39], [2481, 22]], "atoms_Å": "Hf 0.000 0.000 0.000; F 1.162 -1.328 -0.718; F -0.336 1.508 -1.114; F -1.671 -0.892 -0.051; F 0.187 0.359 1.862; P 2.605 1.384 0.076; H 2.682 2.700 0.577; H 3.664 0.834 0.827; H 3.315 1.596 -1.123"}}, {"species": "HfF4", "name": "hafnium tetrafluoride", "formula": "F4Hf", "spin": "singlet", "starts_relaxed": {"by the learned potential": 16, "by DFT, until clearly higher": 3}, "in_PBE0-D3(BJ)": {"bonds_to_the_centre": [{"ligand": "F", "count": 4, "distances_Å": {"Hf–F": 1.887}, "bond_order": 0.84, "relaxed_force_constant_N_per_m": 435, "ligand's_intrinsic_charge_e": -0.5}], "angles_degrees": {"F–Hf–F": [109, 110]}, "centre's_charge_e": {"intrinsic": 1.99, "Bader": 2.82}, "dipole_moment_D": 0.0, "highest_filled_level_eV": -12.18, "orbital_gap_eV": 11.22, "zero_point_energy_kJ_per_mol": 21.0, "entropy_at_298_K_J_per_mol_K": 327, "strongest_harmonic_infrared_bands_[cm⁻¹,km/mol]": [[166, 71], [661, 463]], "atoms_Å": "Hf 0.000 0.000 0.000; F 1.370 -1.040 -0.776; F 0.581 1.788 0.159; F -0.416 -0.680 1.710; F -1.536 -0.066 -1.095"}}, {"species": "PH3", "name": "phosphine", "formula": "H3P", "smiles": "P", "spin": "singlet"}], "run_times": ["search over shapes, conformers and spins, with the learned potential OrbMol-v2, 3 runs (4 to 9 atoms): 8 to 48 s each on 4 vCPUs (AMD EPYC).", "PBE0-D3(BJ) relaxations and vibrations, in the DFT code, 3 runs (4 to 9 atoms): 8 to 440 s each on 4 vCPUs (AMD EPYC).", "single points in four functionals, with PBE0's charges and bond orders, in the DFT code, 3 runs (4 to 9 atoms): 8 to 117 s each on 4 vCPUs (AMD EPYC).", "PBE0 single points without and with spin–orbit coupling, in the DFT code, 3 runs (4 to 9 atoms): 3 to 13 s each on 4 vCPUs (AMD EPYC).", "CCSD(T) in a triple-zeta basis, and MP2 in a quadruple-zeta one, in the DFT code (9 atoms): 90 s on 16 vCPUs (AMD EPYC).", "CCSD(T) in a triple-zeta basis, and MP2 in a quadruple-zeta one, in the DFT code (5 atoms): 28 s on 8 vCPUs (AMD EPYC).", "CCSD(T) in a triple-zeta basis, and MP2 in a quadruple-zeta one, in the DFT code (4 atoms): 4 s on 4 vCPUs (AMD EPYC).", "PBE0-D3(BJ) single points of the two unrelaxed fragments, in the DFT code (5 atoms): 12 s on 4 vCPUs (AMD EPYC)."]}